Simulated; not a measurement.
{"formula": "Na2PmBiS4", "space_group": "P2/m", "property": "effective masses", "method": {"name": "r²SCAN without spin–orbit coupling or phonons, as the bare bands' conductivity masses, averaged over each edge's carriers at 300 K", "program": "Our DFT code and BoltzTraP2 26.3.1", "known_error": "Without spin–orbit coupling, masses in compounds of Tl, Pb, Bi, Po or At can be far off, and in our tests on two lead chalcogenides were about four times the measured ones or more."}, "notes": ["A carrier's mass is the harmonic mean over directions.", "The distance to the next band is the least at one k-point, among the states within 0.1 eV of the edge.", "Spin–orbit coupling on its heavy atoms can change the masses markedly.", "Real 4f levels, which are left out, can lie within the gap, and then take the place of a band edge.", "Coordinates of k are in the reciprocal axes of the conventional cell.", "The remaining notes are on the crystal's structure and ground state.", "Pm is calculated as trivalent, with its 4f electrons held in the core, so their moment and levels are left out. Its PAW file is pslibrary's, regenerated with an added f projector that was set by agreement with VASP.", "Without spin–orbit coupling, the gap in r²SCAN of a compound of Pb, Bi or Po can be far wider than the real one, as it is in PbTe and Bi₂Te₃.", "With spin–orbit coupling a gap in r²SCAN is usually too narrow, so it needn't be nearer the real one than the gap without.", "The ground state's values with spin–orbit coupling are our DFT code's without it, plus the changes that VASP finds in r²SCAN, since our DFT code can't add it with our PAW files that hold 4f electrons in the core."], "caution": "The crystal's structure or ground state is in some doubt; see the notes after the results.", "structure": {"cell": {"a": 7.064, "b": 4.07, "c": 7.078, "beta": 109.37}, "sites": [["Na", "1a", 0, 0, 0], ["Na", "1e", 0.5, 0.5, 0], ["Pm", "1f", 0, 0.5, 0.5], ["Bi", "1g", 0.5, 0, 0.5], ["S", "2m", 0.2448, 0, 0.7348], ["S", "2n", 0.2535, 0.5, 0.2627]], "relaxed_in": "r²SCAN", "starting_structure": "a calculated one from the Alexandria database"}, "values": {"electron_mass_mₑ": 0.42, "electron_masses_by_direction_mₑ": {"along b": 0.21, "at 4° from a": 0.68, "at 4° from the normal to the ab plane": 1.1}, "electron_density_of_states_mass_mₑ": 0.85, "effective_density_of_conduction_states_at_300_K_per_cm3": 2e+19, "conduction_bottom_at": "zone-boundary point k = (0.5, 0, 0)", "distance_to_the_next_conduction_band_eV": 0.28, "hole_mass_mₑ": 0.61, "hole_masses_by_direction_mₑ": {"at 9° from a": 0.28, "at 9° from the normal to the ab plane": 1.3, "along b": 1.6}, "hole_density_of_states_mass_mₑ": 0.79, "effective_density_of_valence_states_at_300_K_per_cm3": 1.8e+19, "valence_top_at": "zone-boundary point k = (0, 0.5, 0)", "distance_to_the_next_valence_band_eV": 0.82}, "ground_state": {"method": "r²SCAN", "program": "our DFT code", "energy_above_hull_meV_per_atom": 0, "magnetic_order_without_4f_moments": "none"}, "notes_on_the_results": {"notes": ["The remaining notes are on the crystal's structure and ground state.", "The ground state's band edges weren't searched for again with spin–orbit coupling, so its gap with that may be too wide."]}, "run_times": {"this_property": ["Our DFT code, r²SCAN single point with band energies, 2 runs (8 atoms, 54 k-points): 7 s (bands at 78 k-points) and 9 s (bands at 22 k-points) on 4 vCPUs.", "Our DFT code, r²SCAN single point with band energies, 4 runs (8 atoms, 54 k-points): from 7 s (bands at 283 k-points) to 8 s (bands at 320 k-points) on 16 vCPUs (Intel Xeon), summing to 29 s.", "BoltzTraP2, band interpolation and Boltzmann transport (8 atoms, 3 bands, 599 irreducible k-points): 22 s on 4 vCPUs (AMD EPYC).", "Together these used 10 vCPU-minutes."]}}